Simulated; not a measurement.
{"formula": "Fe3VSb2(PO4)6", "space_group": "P1", "property": "effective masses", "method": {"name": "r²SCAN+U without spin–orbit coupling or phonons, as the bare bands' conductivity masses, averaged over each edge's carriers at 300 K", "program": "The DFT code and BoltzTraP2 26.3.1"}, "notes": ["A carrier's mass is the harmonic mean over directions.", "The distance to the next band is the least at one k-point, among the states within 0.1 eV of the edge.", "A density-of-states mass is that of one band with both spins which would hold as many carriers.", "The moments are held in their order, which a real crystal may have lost at 300 K. Another order, even of nearly the same energy, can halve or double a heavy mass.", "Values are capped at 50 mₑ. A heavier mass is only rough, and the interpolation's noise can make it far too light.", "These masses can depend strongly on the U, and with the same U two codes differed by a quarter in one of our tests. Real carriers in such a crystal may hop as small polarons, which are left out.", "Coordinates of k are in the reciprocal axes of the conventional cell.", "The remaining notes are on the crystal's structure and ground state.", "In our tests on oxides, the gap in r²SCAN with a U missed measured ones by 0.5 eV on average, and was about as often too wide as too narrow.", "r²SCAN+U can choose the wrong magnetic order, or give one to a crystal that really has none.", "With a U, an order of the d orbitals can distort a crystal far more than it really does."], "caution": "Some of these results are doubtful; see the notes after them.", "values": {"electron_mass_mₑ": "over 50", "electron_masses_by_direction_mₑ": {"at 14° from the normal to the ab plane": "over 50", "at 18° from b": "over 50", "at 18° from the normal to the bc plane": "over 50"}, "electron_density_of_states_mass_mₑ": 21, "effective_density_of_conduction_states_at_300_K_per_cm3": 2.5e+21, "conduction_bottom_at": "zone-boundary point k = (0, 0, 0.5)", "distance_to_the_next_conduction_band_of_its_spin_eV": 0.04, "distance_to_the_conduction_bottom_of_the_other_spin_eV": 0.03, "hole_mass_mₑ": 38, "hole_masses_by_direction_mₑ": {"at 3° from [111]": 15, "at 12° from [10−1]": "over 50", "at 11° from b": "over 50"}, "hole_density_of_states_mass_mₑ": 12, "effective_density_of_valence_states_at_300_K_per_cm3": 1e+21, "valence_top_at": "near k = (0.12, 0.25, 0.2)", "distance_to_the_next_valence_band_of_its_spin_eV": 0.05, "distance_to_the_valence_top_of_the_other_spin_eV": 1.52}, "structure": {"cell": {"a": 8.583, "b": 8.584, "c": 8.904, "alpha": 118.64, "beta": 90.01, "gamma": 119.92}, "sites": [["Fe", "1a", 0, 0, 0], ["Fe", "1a", 0.1973, 0.3945, 0.5919], ["Fe", "1a", 0.4995, 0.0005, 0.4991], ["V", "1a", 0.6976, 0.3959, 0.0941], ["Sb", "1a", 0.3618, 0.7253, 0.0853], ["Sb", "1a", 0.8626, 0.7263, 0.5877], ["P", "1a", 0.0946, 0.8971, 0.2809], ["P", "1a", 0.3005, 0.8934, 0.7777], ["P", "1a", 0.3825, 0.4769, 0.2777], ["P", "1a", 0.5939, 0.4781, 0.7793], ["P", "1a", 0.8011, 0.1836, 0.2773], ["P", "1a", 0.884, 0.1864, 0.7798], ["O", "1a", 0.0688, 0.8929, 0.1089], ["O", "1a", 0.0711, 0.3363, 0.7692], ["O", "1a", 0.1111, 0.8875, 0.7842], ["O", "1a", 0.1515, 0.1054, 0.4522], ["O", "1a", 0.2139, 0.2849, 0.1076], ["O", "1a", 0.2605, 0.6938, 0.7659], ["O", "1a", 0.2673, 0.873, 0.2842], ["O", "1a", 0.3248, 0.885, 0.6048], ["O", "1a", 0.349, 0.4965, 0.4503], ["O", "1a", 0.4121, 0.6781, 0.2823], ["O", "1a", 0.433, 0.5051, 0.7712], ["O", "1a", 0.4576, 0.0946, 0.9476], ["O", "1a", 0.5602, 0.2815, 0.6063], ["O", "1a", 0.5638, 0.4877, 0.2648], ["O", "1a", 0.6049, 0.0175, 0.2832], ["O", "1a", 0.6434, 0.4917, 0.9499], ["O", "1a", 0.7201, 0.0483, 0.6077], ["O", "1a", 0.7754, 0.6735, 0.7852], ["O", "1a", 0.7794, 0.344, 0.2677], ["O", "1a", 0.8206, 0.0366, 0.105], ["O", "1a", 0.8518, 0.3105, 0.9515], ["O", "1a", 0.8973, 0.0097, 0.785], ["O", "1a", 0.926, 0.7067, 0.2723], ["O", "1a", 0.9541, 0.2983, 0.4477]], "relaxed_in": "r²SCAN+U (U = 2.5 eV on Fe and 1 eV on V)", "starting_structure": "a calculated one from the Materials Project"}, "ground_state": {"method": "r²SCAN+U", "program": "dft", "energy_above_hull_meV_per_atom": 41, "magnetic_order": "ferrimagnetic"}, "notes_on_the_results": {"notes": ["Electrons, whose edge lies at the zone-boundary point k = (0, 0, 0.5): 570 mₑ at 14° from the normal to the ab plane, 1100 at 18° from b and 1400 at 18° from the normal to the bc plane, with a harmonic mean of 890. Their density-of-states mass, that of one band with both spins which would hold as many carriers as all their valleys do, is 21.2 mₑ. At the edge's own wavevector, the next band of its spin lies 0.08 eV higher. Among the states within 0.1 eV of the edge, that vertical distance falls to about 0.04 eV. The other spin's edge lies about 0.03 eV higher.", "Holes, whose edge lies at a point near k = (0.12, 0.25, 0.2): 15.4 mₑ at 3° from [111], 130 at 12° from [10−1] and 170 at 11° from b, with a harmonic mean of 38.2. Their density-of-states mass, that of one band with both spins which would hold as many carriers as all their valleys do, is 11.9 mₑ. At the edge's own wavevector, the next band of its spin lies 0.09 eV lower. Among the states within 0.1 eV of the edge, that vertical distance falls to about 0.05 eV. The other spin's edge lies about 1.52 eV lower.", "The gap of these bands, 1.24 eV, is well under HSE06's, 2.47, but HSE06 can overstate the gaps of such compounds, so either may be the nearer.", "The remaining notes are on the crystal's structure and ground state.", "The crystal's structure is within 0.1 Å of space group R3.", "The crystal's relaxation began in space group R3 with 36 atoms in the primitive cell, and didn't keep that symmetry."], "on_the_method": {"known_error": "We have no test on magnets or on bands as narrow as its electrons' and holes', whose masses depend strongly on the functional and the U, and whose real carriers often hop as small polarons."}}, "run_times": {"this_property": ["r²SCAN+U single point with band energies, 5 runs (36 atoms, 108 k-points, spin-polarised): from 1.8 min (bands at 1 k-point) to 7.0 min (bands at 320 k-points) on 16 vCPUs (AMD EPYC), summing to 19 min.", "BoltzTraP2, band interpolation and Boltzmann transport (36 atoms, 11 bands, 117 irreducible k-points): 6 s on 4 vCPUs (AMD EPYC).", "Together these used 5.1 vCPU-hours."]}}